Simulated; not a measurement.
{"formula": "CaAg7Ga5", "space_group": "Imm2", "property": "optical response and colour of a metal", "method": {"name": "r²SCAN", "program": "dft", "known_error": "In our tests on 21 metals, its reflectance near 633 nm missed the measured one by 4 percentage points in the median, but by 19 to 28 in copper, TiN and AuAl₂, and in an earlier test by 38 in VN."}, "notes": ["The spectrum is that of independent particles, without local fields or spin–orbit coupling. The free electrons' damping isn't calculated, but taken as 0.1 eV. The transitions between bands are smeared by 0.1 eV, and their lifetimes, which would smooth peaks and dips, are left out.", "A reflectance is a flat surface's at normal incidence, and the colour is that of its mirror reflection in daylight. They and ε are means over polarisations. The film is free-standing and has that mean ε, and the sunlight is AM1.5G. The sphere is far smaller than the wavelength, and a value for a range is a mean over photon energy.", "r²SCAN puts the filled d bands of Ag too high, so any transitions from them begin too low, in a true metal by some tenths of an eV.", "The lowest plasmon is taken as the first energy at which ε₁ rises through zero with an ε₂ under 2, or under 5 if that zero is sharp. The strongest peak of energy loss can lie far higher. Over 8 eV ε₁ often grazes zero, so the plasmon can be many eV wide, and another zero could have counted. Its energy hasn't been tested against measurement."], "structure": {"cell": {"a": 5.326, "b": 9.381, "c": 9.261}, "sites": [["Ca", "2a", 0, 0, 0], ["Ag", "2a", 0, 0, 0.34], ["Ag", "2a", 0, 0, 0.6472], ["Ag", "2b", 0, 0.5, 0.2809], ["Ag", "4d", 0, 0.287, 0.5043], ["Ag", "4d", 0, 0.3484, -0.0002], ["Ga", "2b", 0, 0.5, 0.7197], ["Ga", "8e", 0.249, 0.2522, 0.2532]], "relaxed_in": "r²SCAN", "starting_structure": "a calculated one from the Alexandria database"}, "values": {"unscreened_plasma_energy_of_free_electrons_eV": 4.86, "least_unscreened_plasma_energy_over_polarisations_eV": 3.7, "polarisation_of_plasmon_and_onset": "along a", "lowest_plasmon_eV": 10.7, "interband_onset_eV": null, "reflectance_percent": {"450 nm": 69, "550 nm": 75, "633 nm": 74, "650 nm": 74}, "permittivity_at_633_nm": {"ε1": -19, "ε2": 23}, "interband_ε2": {"0.5 eV": 143, "0.75 eV": 86, "1 eV": 56, "1.25 eV": 43, "1.5 eV": 30, "2 eV": 21, "3 eV": 8.4, "5 eV": 4.3}, "plasmonic_quality_−ε1/ε2_at_633_nm": 0.84, "colour_CIELAB": {"L*": 89, "a*": -1, "b*": 3, "C*": 4}, "sunlight_absorbed_by_an_opaque_piece_percent": 25, "daylight_through_a_10_nm_film_percent": 21, "width_of_hyperbolic_range_eV": 0.0, "absorption_of_a_small_sphere_in_water_um2_per_um3": {"400 to 700 nm": 13, "700 to 1350 nm": 3.0}, "mean_interband_ε2_from_800_to_2500_nm": 66}, "ground_state": {"method": "r²SCAN", "program": "dft", "energy_above_hull_meV_per_atom": 55, "magnetic_order": "none"}, "notes_on_the_results": {"notes": ["The free electrons' plasma energy is 4.86 eV (5.4 along a, 5.3 along b and 3.7 along c). The plasmon is given for light polarised along a, where the crystal conducts best. With the transitions between bands, the lowest plasmon lies at 10.70 eV, where that polarisation's ε₁ rises through zero and ε₂, with the free electrons' part, is 1.4.", "For light polarised along a, the ε₂ of the transitions between bands is already over 1 at 0.3 eV, the lowest energy that is looked at, so no onset is given. A clear window, in which it stays under 1 just above the plasmon, is looked for only where the plasmon lies under 5 eV.", "At 633 nm, depending on the polarisation, it reflects 77% along a, 77% along b and 69% along c, a contrast of 8 points.", "The absorption of a small sphere of it in water has no strong, clear peak between 0.5 and 5 eV, but rises to 118 μm² per μm³ by 5 eV. The sphere's plasmon needs ε₁ near −3.5 and a small ε₂.", "From 0.40 eV to 0.45 eV, ε₁ is negative for one polarisation and positive for another. But to count as hyperbolic it has to be larger in size than ε₂ in both, and no such range is 0.05 eV wide. Within that stretch it comes nearest at 0.42 eV, where ε is −136 + 202i along a, −75 + 189i along b and 1.8 + 149i along c."]}, "run_times": {"this_property": ["r²SCAN single point with independent-particle optics (13 atoms, 256 k-points, 128-point k-mesh for the optics, 180 bands, k·p interpolation between the k-points): 6.0 min on 4 vCPUs (Intel Xeon)."]}}